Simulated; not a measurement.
{"material": "amorphous SiO₂/largely crystalline HfO₂ with an oxide layer of 75% Rb and 25% Ge", "family": "dipole layers between amorphous silica and largely crystalline hafnia", "design": {"dopant": "Rb", "codopant": "Ge", "share": 25}, "added_cations_1e14_per_cm2": {"Ge": 1.81, "Rb": 5.44}, "method": "Learned potentials made this structure. NEP89 quenched the two films, and PET-MAD relaxed them, and then, with every mass set to 25 u, melted the middle of the stack at 5000 K, held it at 3200 K for 4.5 ps, cooled it to 1400 K in 9 ps and then to 100 K, and relaxed it. r²SCAN at 500 eV (PAW, Γ point, dipole correction) then relaxed it for up to 12 steps, towards 0.12 eV/Å. Atoms tagged 0 stayed where the potentials put them, and those tagged 2 moved as one body. The undoped stacks' and crystalline oxides' values were calculated beforehand in the DFT code, with the same PAW files. A threshold shift is the vacuum step of a blank, which is the same stack with a layer of HfO₂, less this stack's.", "check_against_measurements": "This method missed its check: for six elements, differences between mean shifts were 0.32 V off, where 0.25 was allowed and predicting no change gives 0.44. That supports a large change's direction, and not its size. The other quantities are unchecked. No measured shift was compared for Ge. No measured shift was compared for Rb.", "limits": "There is no silicon channel, gate metal or fixed charge, and the layer was put at the interface by hand. The potentials have no explicit long-range electrostatics. PET-MAD's energies favour large dipoles more than r²SCAN's do, so it probably exaggerates differences between layers. The slab's free faces can set its gap. The melt's height is fixed by an assumed volume for each oxide, which the added thickness mostly repeats.", "note": "This is one small glass. Its step scatters from glass to glass by 0.6 to 1.2 V, depending on the layer, so only the mean of many is a prediction. A state's shares are as the DFT code divides it among the atoms, and another division would give other shares.", "zero_of_the_shifts": "The blank only adds HfO₂ to HfO₂, which should shift nothing, yet its vacuum step lies 0.26 ± 0.05 V from that of the stack with no layer, for an unknown cause. So the zero of these shifts is unsure by about that much, and those from the blank were mostly more negative than the measured ones.", "threshold_shift_of_all_cells_V": {"mean": -1.638, "standard_error": 0.102, "cells": 123, "mean_from_the_stack_with_no_layer": -1.373}, "r2SCAN": {"vacuum_step_hafnia_less_silica_eV": 1.192, "slab_gap_eV": 3.166, "highest_filled_state_shares": {"O": 0.95, "Si": 0.0, "Hf": 0.03, "Ge": 0.01, "Rb": 0.01}, "lowest_empty_state_shares": {"O": 0.68, "Si": 0.24, "Hf": 0.0, "Ge": 0.0, "Rb": 0.07}, "threshold_shift_V": -1.646, "largest_force_left_eV_per_angstrom": 0.458, "dopants": {"Ge": {"effective_coordination_number": 3.86, "oxygen_bond_angstrom": 1.771, "share_of_its_oxygens_on_Si": 0.0, "share_of_its_oxygens_on_Hf": 0.75}, "Rb": {"effective_coordination_number": 5.23, "oxygen_bond_angstrom": 2.894, "share_of_its_oxygens_on_Si": 0.44, "share_of_its_oxygens_on_Hf": 0.56}}, "Si_O_Si_bridges": 46, "oxygens_on_one_Si": 4, "O_O_bonds": 0}, "structure_from_the_learned_potentials": {"cell_angstrom": [10.5, 10.5, 30.0], "elements": "O O Si Si Si O O O Si O O Si O O Si O Si O Si Si O O O O O Si O Si O O O O Si O Si Si O O Si O O O O Si O O O O O O Si O O Si O O O O O O Si O Si O Si Si O O O Si Si O O O O O O O Hf O O Hf O Hf O Hf Hf O Hf O Hf Hf O O Hf O O O Hf O O O O O O Hf O O Hf O O Hf O O Hf O Hf O Hf O Hf Hf Hf O Hf O Hf O O O Hf O O O O O O O O O Hf O O Hf O O Ge O Rb O O O Rb O Rb Rb Rb Ge Rb", "tags": "111000111001100110111010000111100000001000100111101011110011111010111000221111211121221112211211222122211221112111112111122122111212121122111112111111111111111", "positions_angstrom": [[5.035, 9.292, 10.926], [9.6, 0.634, 11.042], [0.773, 6.272, 11.246], [5.177, 0.056, 7.127], [10.236, 8.836, 7.513], [8.065, 0.122, 8.826], [3.123, 3.265, 12.499], [1.917, 10.069, 10.529], [5.54, 0.955, 14.233], [1.141, 4.42, 7.907], [4.697, 5.555, 5.947], [1.63, 3.161, 11.85], [0.168, 10.168, 15.682], [2.021, 5.082, 5.542], [1.091, 3.98, 6.34], [1.484, 7.607, 11.858], [4.706, 9.087, 12.48], [6.965, 6.523, 7.09], [9.04, 9.994, 9.995], [4.79, 4.759, 9.748], [1.093, 6.316, 9.669], [5.476, 10.496, 8.69], [8.011, 6.682, 9.493], [4.266, 1.364, 6.728], [8.49, 2.088, 7.097], [3.159, 6.142, 6.072], [2.283, 10.496, 5.757], [5.394, 0.293, 10.274], [1.107, 4.749, 11.79], [1.668, 2.335, 10.454], [5.14, 6.139, 10.545], [9.384, 10.019, 6.717], [2.674, 8.983, 6.27], [4.204, 9.258, 6.848], [2.622, 1.268, 6.74], [8.585, 3.684, 6.754], [8.774, 4.814, 7.934], [2.877, 6.382, 7.66], [2.449, 0.994, 9.9], [6.706, 0.15, 6.521], [2.934, 7.616, 5.388], [1.292, 8.655, 7.102], [0.622, 9.97, 12.755], [8.154, 0.487, 7.248], [1.854, 2.555, 6.162], [8.418, 8.801, 10.961], [3.183, 4.674, 9.588], [4.352, 0.919, 15.321], [5.214, 3.563, 10.779], [9.471, 7.399, 7.32], [4.751, 3.419, 12.371], [7.084, 4.106, 6.163], [7.232, 6.605, 12.036], [10.168, 0.804, 12.624], [6.605, 0.982, 10.946], [4.958, 7.516, 12.891], [10.009, 3.853, 5.907], [5.543, 4.683, 8.31], [3.141, 9.357, 12.791], [9.687, 6.488, 11.528], [8.319, 7.186, 10.973], [5.226, 4.92, 12.898], [1.799, 9.239, 11.923], [2.164, 1.002, 8.3], [5.621, 6.284, 12.095], [2.068, 5.464, 8.723], [0.534, 2.262, 12.702], [3.965, 1.151, 10.385], [5.581, 10.061, 13.388], [8.352, 6.4, 7.953], [6.032, 5.204, 6.837], [10.206, 9.215, 9.094], [9.348, 3.396, 22.967], [1.842, 10.257, 22.348], [10.081, 1.869, 21.128], [6.818, 0.793, 15.24], [7.608, 6.913, 19.223], [4.908, 7.097, 19.104], [3.285, 8.657, 22.797], [0.108, 8.647, 20.498], [7.398, 1.262, 20.446], [9.021, 8.525, 19.232], [9.927, 8.74, 24.612], [5.911, 3.707, 21.799], [1.873, 1.662, 24.273], [3.054, 1.62, 22.61], [5.376, 0.312, 17.023], [4.938, 5.809, 21.595], [8.753, 0.307, 16.019], [4.102, 3.439, 22.763], [8.66, 1.477, 22.762], [0.52, 0.14, 20.748], [7.764, 9.017, 20.826], [6.784, 4.813, 23.507], [6.022, 0.131, 21.593], [2.433, 3.502, 18.907], [9.739, 7.09, 22.726], [7.186, 7.803, 24.538], [5.91, 6.677, 23.586], [1.665, 9.22, 17.958], [9.853, 10.232, 22.472], [1.478, 3.612, 22.473], [1.954, 8.708, 24.427], [6.771, 2.202, 22.711], [0.776, 7.366, 15.737], [0.599, 6.983, 24.187], [1.696, 6.872, 22.488], [2.108, 1.619, 20.625], [6.158, 7.64, 20.576], [2.378, 5.156, 20.777], [1.866, 5.087, 24.496], [3.883, 2.161, 19.339], [9.908, 3.417, 19.059], [9.282, 1.906, 16.838], [8.493, 1.749, 18.87], [3.757, 0.39, 18.39], [8.693, 5.3, 22.728], [6.579, 4.257, 15.693], [0.938, 3.48, 20.421], [2.436, 6.781, 18.746], [1.181, 6.911, 20.341], [2.996, 5.233, 22.788], [0.485, 3.445, 24.168], [4.762, 8.924, 17.072], [8.356, 8.6, 23.133], [9.869, 1.48, 24.455], [3.586, 8.744, 18.781], [10.242, 5.188, 20.954], [5.292, 9.451, 20.005], [7.352, 10.393, 23.131], [3.892, 5.391, 19.325], [9.889, 5.271, 24.508], [9.726, 0.129, 19.146], [5.37, 8.448, 22.35], [7.692, 4.53, 21.007], [2.83, 8.39, 20.774], [3.915, 6.823, 23.848], [4.281, 0.081, 23.035], [7.347, 0.328, 17.698], [7.395, 6.916, 22.151], [8.759, 5.124, 19.426], [4.671, 1.596, 21.085], [5.024, 3.786, 19.924], [0.661, 10.33, 24.061], [5.468, 2.28, 13.249], [9.115, 0.816, 13.808], [6.027, 3.841, 17.239], [5.225, 2.301, 17.686], [8.794, 3.58, 14.619], [4.661, 4.944, 17.512], [9.168, 8.828, 17.167], [7.479, 3.798, 18.33], [1.754, 1.701, 16.478], [10.085, 6.729, 18.964], [9.422, 8.116, 13.976], [3.215, 6.403, 15.566], [8.086, 2.957, 10.306], [0.527, 8.75, 16.695], [6.596, 6.995, 16.634]]}, "structure_after_r2SCAN": {"cell_angstrom": [10.5, 10.5, 30.0], "elements": "O O Si Si Si O O O Si O O Si O O Si O Si O Si Si O O O O O Si O Si O O O O Si O Si Si O O Si O O O O Si O O O O O O Si O O Si O O O O O O Si O Si O Si Si O O O Si Si O O O O O O O Hf O O Hf O Hf O Hf Hf O Hf O Hf Hf O O Hf O O O Hf O O O O O O Hf O O Hf O O Hf O O Hf O Hf O Hf O Hf Hf Hf O Hf O Hf O O O Hf O O O O O O O O O Hf O O Hf O O Ge O Rb O O O Rb O Rb Rb Rb Ge Rb", "tags": "111000111001100110111010000111100000001000100111101011110011111010111000221111211121221112211211222122211221112111112111122122111212121122111112111111111111111", "positions_angstrom": [[4.937, 9.435, 10.974], [9.669, 0.745, 10.944], [0.772, 6.365, 11.218], [5.177, 0.056, 7.127], [10.236, 8.836, 7.513], [8.065, 0.122, 8.826], [3.146, 3.362, 12.495], [1.933, 10.207, 10.583], [5.556, 1.24, 14.159], [1.141, 4.42, 7.907], [4.697, 5.555, 5.947], [1.669, 3.274, 11.81], [0.301, 11.101, 15.304], [2.021, 5.082, 5.542], [1.091, 3.98, 6.34], [1.476, 7.717, 11.784], [4.622, 9.249, 12.527], [6.965, 6.523, 7.09], [9.07, 10.068, 9.982], [4.809, 4.866, 9.74], [1.074, 6.339, 9.635], [5.476, 10.496, 8.69], [8.025, 6.74, 9.484], [4.266, 1.364, 6.728], [8.49, 2.088, 7.097], [3.159, 6.142, 6.072], [2.283, 10.496, 5.757], [5.39, 0.371, 10.256], [1.142, 4.858, 11.783], [1.724, 2.48, 10.395], [5.144, 6.274, 10.504], [9.384, 10.019, 6.717], [2.674, 8.983, 6.27], [4.204, 9.258, 6.848], [2.622, 1.268, 6.74], [8.585, 3.684, 6.754], [8.774, 4.814, 7.934], [2.877, 6.382, 7.66], [2.465, 1.1, 9.897], [6.706, 0.15, 6.521], [2.934, 7.616, 5.388], [1.292, 8.655, 7.102], [0.513, 10.056, 12.731], [8.154, 0.487, 7.248], [1.854, 2.555, 6.162], [8.449, 8.886, 10.968], [3.198, 4.743, 9.608], [4.46, 1.628, 15.25], [5.238, 3.684, 10.758], [9.471, 7.399, 7.32], [4.753, 3.593, 12.33], [7.084, 4.106, 6.163], [7.217, 6.748, 12.01], [10.176, 0.961, 12.551], [6.648, 0.97, 10.922], [4.96, 7.681, 12.884], [10.009, 3.853, 5.907], [5.543, 4.683, 8.31], [3.05, 9.429, 12.866], [9.686, 6.56, 11.525], [8.335, 7.27, 10.954], [5.171, 5.09, 12.85], [1.73, 9.342, 11.948], [2.164, 1.002, 8.3], [5.606, 6.442, 12.071], [2.068, 5.464, 8.723], [0.592, 2.362, 12.635], [3.996, 1.278, 10.324], [5.41, 10.25, 13.49], [8.352, 6.4, 7.953], [6.032, 5.204, 6.837], [10.206, 9.215, 9.094], [9.505, 4.507, 22.652], [1.999, 11.368, 22.033], [10.165, 2.983, 20.703], [6.856, 1.08, 15.12], [7.764, 8.015, 18.913], [5.04, 8.174, 18.849], [3.441, 9.768, 22.481], [0.31, 9.75, 20.166], [7.575, 2.35, 20.146], [9.191, 9.629, 18.933], [10.083, 9.852, 24.296], [6.075, 4.818, 21.51], [2.03, 2.773, 23.958], [3.21, 2.732, 22.295], [5.594, 1.218, 16.985], [5.077, 6.891, 21.283], [8.89, 1.176, 15.775], [4.259, 4.55, 22.447], [8.816, 2.589, 22.447], [0.672, 1.25, 20.464], [7.984, 10.109, 20.531], [6.94, 5.924, 23.192], [6.179, 1.246, 21.286], [2.614, 4.597, 18.584], [9.896, 8.202, 22.41], [7.342, 8.915, 24.223], [6.067, 7.788, 23.271], [1.847, 10.11, 17.408], [10.01, 11.343, 22.156], [1.634, 4.724, 22.158], [2.11, 9.82, 24.111], [6.916, 3.3, 22.406], [0.65, 8.171, 15.386], [0.756, 8.094, 23.871], [1.853, 7.984, 22.173], [2.238, 2.746, 20.322], [6.329, 8.771, 20.259], [2.534, 6.241, 20.463], [2.022, 6.199, 24.181], [4.04, 3.236, 19.017], [10.124, 4.574, 18.672], [9.406, 2.852, 16.524], [8.745, 2.811, 18.613], [3.836, 1.418, 18.176], [8.849, 6.412, 22.412], [6.842, 5.316, 15.394], [1.111, 4.591, 20.088], [2.578, 7.814, 18.45], [1.31, 7.981, 20.05], [3.153, 6.344, 22.472], [0.641, 4.556, 23.852], [4.893, 9.882, 16.875], [8.512, 9.711, 22.818], [10.025, 2.591, 24.139], [3.648, 9.758, 18.476], [10.401, 6.294, 20.643], [5.543, 10.584, 19.629], [7.509, 11.505, 22.815], [4.084, 6.45, 19.052], [10.046, 6.382, 24.192], [9.991, 1.188, 18.785], [5.526, 9.56, 22.034], [7.853, 5.625, 20.696], [2.993, 9.502, 20.456], [4.071, 7.935, 23.533], [4.437, 1.192, 22.719], [7.586, 1.309, 17.546], [7.541, 8.022, 21.833], [8.9, 6.226, 19.13], [4.803, 2.675, 20.763], [5.208, 4.843, 19.616], [0.817, 11.441, 23.745], [5.606, 2.455, 13.054], [8.961, 1.101, 13.551], [6.222, 4.876, 16.925], [5.424, 3.313, 17.375], [9.744, 5.341, 15.623], [4.873, 5.996, 17.236], [9.29, 9.801, 16.834], [7.688, 4.88, 18.001], [1.986, 2.422, 16.214], [10.239, 7.819, 18.653], [8.912, 8.668, 13.925], [3.249, 7.462, 15.455], [8.014, 3.11, 11.318], [0.599, 9.642, 16.256], [6.658, 8.04, 16.399]]}, "run_times": ["melt and quench of 2 cells with the learned potential PET-MAD, 64 runs (159 atoms): 2,054 to 6,371 s each on 4 vCPUs (AMD EPYC, Intel Xeon).", "r²SCAN relaxation, 125 runs (159 atoms): 105 to 773 s each on 16 vCPUs (AMD EPYC, Intel Xeon).", "HSE06 single point, 4 runs (159 atoms): 440 to 1,208 s each on 16 vCPUs (AMD EPYC, Intel Xeon)."]}